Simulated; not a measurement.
{"formula": "ScAl3C3", "space_group": "P6_3/mmc", "property": "quasiparticle band gap", "method": {"name": "G₀W₀ from HSE06, without phonons or spin–orbit coupling", "program": "dft", "known_error": "In our tests on six crystals whose gaps in r²SCAN are too narrow to start from, G₀W₀ from HSE06 without spin–orbit coupling was 0.1 to 0.5 eV wider than the measured gap."}, "notes": ["The DFT code gives the quasiparticle levels, and our own scripts extrapolate them in plane waves and k-points and interpolate them onto a denser mesh of k-points."], "values": {"band_gap_eV": 1.14, "gap_type": "indirect", "valence_top_at": "Γ", "conduction_bottom_at": "M", "least_direct_gap_eV": 2.65, "least_direct_gap_at": "M", "numerical_error_eV": 0.06, "quasiparticle_weight_at_valence_top": 0.79, "quasiparticle_weight_at_conduction_bottom": 0.8, "gap_between_the_same_states_in_HSE06_eV": 0.74, "gap_between_the_same_states_with_bare_exchange_eV": 6.5}, "structure": {"cell": {"a": 3.346, "c": 16.722}, "sites": [["Sc", "2a", 0, 0, 0], ["Al", "2c", "1/3", "2/3", 0.25], ["Al", "4f", "1/3", "2/3", 0.6295], ["C", "2d", "1/3", "2/3", 0.75], ["C", "4f", "1/3", "2/3", 0.0869]], "relaxed_in": "r²SCAN", "starting_structure": "a calculated one from the Materials Project"}, "ground_state": {"method": "r²SCAN", "program": "dft", "energy_above_hull_meV_per_atom": 0, "band_gap_eV": 0.29, "magnetic_order": "none"}, "notes_on_the_results": {"notes": ["On 128 k-points, with the screening and the empty bands cut off at 100 eV, G₀W₀'s gap is an unconverged 0.94 eV. Extrapolating the mesh, from 72 and 128 points, changes that by +0.02 eV. Extrapolating the basis, by runs with harder PAW files and cutoffs of up to 260 eV on a coarser mesh, and by a remainder that is fitted to higher cutoffs in small cells, changes it by +0.18 eV. The numerical error is about ±0.06 eV, mostly from the basis.", "The remaining notes are on the crystal's structure and ground state.", "The crystal's relaxation began in space group P6_3mc with 14 atoms in the primitive cell, and ended within 0.03 Å of the higher symmetry of space group P6_3/mmc."]}, "run_times": {"this_property": ["G₀W₀@HSE06 quasiparticle energies with their ground state, 5 runs (14 atoms): from 19 s (16 k-points, 452 bands, 105 eV screening cutoff) to 86 s (16 k-points, 1,599 bands, 260 eV screening cutoff) on 16 vCPUs (AMD EPYC), summing to 4.1 min.", "G₀W₀@HSE06 quasiparticle energies with their ground state (14 atoms, 16 k-points, 400 bands, 100 eV screening cutoff): 27 s on 4 vCPUs (AMD EPYC).", "r²SCAN single point with band energies (14 atoms, 162 k-points, bands at 10 k-points): 10 s on 4 vCPUs (AMD EPYC).", "Together these used 69 vCPU-minutes."]}}